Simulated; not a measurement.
{"formula": "Sr2YOsO6", "space_group": "P2_1/c", "property": "effective masses", "method": {"name": "r²SCAN without spin–orbit coupling or phonons, as the bare bands' conductivity masses, averaged over each edge's carriers at 300 K", "program": "The DFT code and BoltzTraP2 26.3.1", "known_error": "We have no test on magnets, whose masses depend strongly on the functional."}, "notes": ["A carrier's mass is the harmonic mean over directions.", "The distance to the next band is the least at one k-point, among the states within 0.1 eV of the edge.", "Spin–orbit coupling on its heavy atoms can change the masses markedly.", "The moments are held in their order, which a real crystal may have lost at 300 K. Another order, even of nearly the same energy, can halve or double a heavy mass.", "Values are capped at 50 mₑ. A heavier mass is only rough, and the interpolation's noise can make it far too light.", "Coordinates of k are in the reciprocal axes of the conventional cell.", "The remaining notes are on the crystal's structure and ground state.", "The magnetic orders were compared without spin–orbit coupling, which is strong on Os, and can change which is lowest.", "r²SCAN can choose the wrong magnetic order, or give one to a crystal that really has none."], "caution": "Some of these results are doubtful; see the notes after them.", "structure": {"cell": {"a": 5.779, "b": 5.825, "c": 9.997, "beta": 125}, "sites": [["Sr", "4e", 0.2581, 0.0337, 0.7507], ["Y", "2a", 0, 0, 0], ["Os", "2d", 0.5, 0, 0.5], ["O", "4e", 0.1945, 0.0176, 0.2661], ["O", "4e", 0.2675, 0.6996, 0.0371], ["O", "4e", 0.3421, 0.2292, 0.0389]], "relaxed_in": "r²SCAN", "starting_structure": "a calculated one from the Materials Project"}, "values": {"electron_mass_mₑ": 0.95, "electron_masses_by_direction_mₑ": {"along b": 0.58, "along a": 0.7, "normal to the ab plane": "over 50"}, "electron_density_of_states_mass_mₑ": 1.9, "effective_density_of_conduction_states_at_300_K_per_cm3": 6.5e+19, "conduction_bottom_at": "zone-boundary point k = (0, 0, 0.5)", "distance_to_the_next_conduction_band_of_its_spin_eV": 0.41, "hole_mass_mₑ": 2.9, "hole_masses_by_direction_mₑ": {"along b": 1.8, "along a": 2.1, "normal to the ab plane": "over 50"}, "hole_density_of_states_mass_mₑ": 4.2, "effective_density_of_valence_states_at_300_K_per_cm3": 2.2e+20, "valence_top_at": "zone-boundary point k = (0.5, 0.5, 0)", "distance_to_the_next_valence_band_of_its_spin_eV": 0.18}, "ground_state": {"method": "r²SCAN", "program": "dft", "energy_above_hull_meV_per_atom": 0, "magnetic_order": "antiferromagnetic"}, "notes_on_the_results": {"notes": ["Electrons, whose edge lies at the zone-boundary point k = (0, 0, 0.5): 0.58 mₑ along b, 0.70 along a and 180 normal to the ab plane, with a harmonic mean of 0.95. Their density-of-states mass, with all bands and valleys, is 1.89 mₑ. At the edge's own wavevector, the next band of its spin lies 0.60 eV higher. Among the states within 0.1 eV of the edge, that vertical distance falls to about 0.41 eV.", "Holes, whose edge lies at the zone-boundary point k = (0.5, 0.5, 0): 1.79 mₑ along b, 2.08 along a and 270 normal to the ab plane, with a harmonic mean of 2.88. Their density-of-states mass, with all bands and valleys, is 4.24 mₑ. At the edge's own wavevector, the next band of its spin lies 0.32 eV lower. Among the states within 0.1 eV of the edge, that vertical distance falls to about 0.18 eV.", "The gap of these bands, 0.97 eV, is well under HSE06's, 2.17, so their edges may be other states than the real ones, or have other shapes.", "The remaining notes are on the crystal's structure and ground state.", "Without a U, the gap in r²SCAN of a compound with moments on an open d shell can be several times too narrow."]}, "run_times": {"this_property": ["r²SCAN single point with band energies, 5 runs (20 atoms, 150 k-points, spin-polarised): from 40 s (bands at 320 k-points) to 1.7 min (bands at 301 k-points) on 16 vCPUs (AMD EPYC), summing to 4.7 min.", "BoltzTraP2, band interpolation and Boltzmann transport (20 atoms, 8 bands, 623 irreducible k-points): 11 s on 4 vCPUs (AMD EPYC).", "Together these used 76 vCPU-minutes."]}}